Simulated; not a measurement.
{"molecule": "NiClBr", "what": "The cross section and rate for the ionisation of bromochloronickel by electrons, with its polarisability, in the gas", "formula": "BrClNi", "about": "Each species is calculated as one molecule in vacuum, in its lowest form found. Molecules are chosen to fill series, and some have never been made.", "series": ["The ions of MClBr, in the gas", "The ions of NiBrX, in the gas", "The ions of NiClX, in the gas", "The ions of NiCl₂₋ₙBrₙ, in the gas"], "method": {"structure": "The lowest form found of the neutral, a triplet, from starts that the learned potential OrbMol-v2 proposed. It was relaxed in ωB97X-D3(BJ), in PySCF.", "cross_section": "The binary-encounter-Bethe (BEB) model of Kim and Rudd (Phys. Rev. A 50, 3954), a formula with no fitted constant, on the binding and kinetic energies of Hartree–Fock orbitals from PySCF 2.15.1. Those are in def2-TZVP. The level with the largest share (34%) of the orbital that ωB97X-D3(BJ)'s ion lacks is moved to ωB97M-V's vertical ionisation energy, as is any that lies above that, and the others keep Hartree–Fock's energies, which are often too deep. The rates depend strongly on those levels, so they're rougher than the peak. It's the total over all the ions that a collision gives, but leaves out excitation followed by autoionisation. Orbitals of like energies are listed together. Atoms beyond Ne have that basis uncontracted, and SBKJC core potentials, after Huo and Kim (Chem. Phys. Lett. 319, 576). Ionisation from those cores is left out.", "on_G₀W₀'s_levels": "The same sum, on ωB97X-D3(BJ)'s orbitals in that basis, with their binding energies from PySCF's G₀W₀ (density-fitted, by analytic continuation), and with no level moved. Each estimates a band of the photoelectron spectrum, without spin–orbit coupling, though beyond about 20 eV a real band often breaks up into satellites. Levels that DFT puts deeper than 40 eV only keep DFT's energies, and are marked so. A level's make-up is Löwdin's, in the free atoms' orbitals. Each spin has levels of its own, which only roughly stand for the ion's multiplets.", "dipole_and_polarisability": "ωB97M-V without its VV10 term, in PySCF, with all electrons in x2c-TZVPPall and diffuse functions. The polarisability is the electronic part alone, from the dipole in small static fields."}, "checks_against_measurements": ["On 1 measured peak cross section of a transition metal's compound, BEB on Hartree–Fock's levels is off by 0.30 Å² (2.0%), but that is too few to judge. BEB on G₀W₀'s levels is off by 9.7%.", "The rates, and the cross sections away from the peak, aren't checked.", "On 23 measured first photoelectron bands of transition metals' compounds (mostly closed shells), G₀W₀ is off by a mean of 0.25 eV (2.6%) and at most 0.7 eV, which passes the limit of 5% that was set beforehand. Their deeper levels aren't checked.", "On 16 measured polarisabilities (of hydrides, halides, three metallocenes and OsO4), ωB97M-V is off by a mean of 0.31 Å³ (3.6%), which passes the limit of 6% that was set beforehand, as do its trends. It had no case like this one, so this counts as unchecked."], "vertical_ionisation_energy_eV": {"ωB97M-V": 10.89, "PBE0-D3(BJ)": 10.65, "r²SCAN-D4": 10.4, "B2GP-PLYP-D3(BJ)": 10.98, "CCSD(T)": 10.95}, "Hartree–Fock_orbitals_[binding_eV,kinetic_eV,electrons]": [[11.6, 19.8, 2], [11.6, 22.1, 2], [12.7, 24.1, 6], [13.7, 43.6, 1], [14.0, 36.4, 1], [19.4, 238.5, 2], [19.6, 203.9, 1, "moved to the ionisation energy"], [21.5, 219.3, 1], [21.5, 248.5, 2], [23.2, 249.2, 2], [28.0, 16.2, 2], [29.3, 18.5, 1], [29.4, 20.7, 1], [88.5, 125.8, 3], [95.7, 127.7, 3], [135.2, 66.3, 1], [141.2, 66.9, 1]], "BEB_cross_section_Å²": {"12 eV": 0.101, "15 eV": 1.48, "20 eV": 3.89, "30 eV": 6.86, "50 eV": 9.2, "70 eV": 9.63, "100 eV": 9.31, "200 eV": 7.48, "500 eV": 4.55, "1000 eV": 2.83}, "its_peak": {"eV": 71, "Å²": 9.63}, "BEB_rate_coefficient_for_Maxwellian_electrons_m³_per_s": {"kT = 2 eV": {"value": 1.8e-16, "with_the_methods'_highest_and_lowest_ionisation_energies": [1.8e-16, 1.9e-16]}, "kT = 3 eV": {"value": 1.8e-15, "with_the_methods'_highest_and_lowest_ionisation_energies": [1.8e-15, 1.8e-15]}, "kT = 5 eV": {"value": 1.3e-14, "with_the_methods'_highest_and_lowest_ionisation_energies": [1.3e-14, 1.3e-14]}, "kT = 10 eV": {"value": 6.9e-14, "with_the_methods'_highest_and_lowest_ionisation_energies": [6.9e-14, 6.9e-14]}}, "on_G₀W₀'s_levels": {"G₀W₀_levels_[binding_eV,kinetic_eV,electrons,make-up]": [[11.2, 26.1, 2, "87% Br 4p"], [11.2, 33.4, 2, "84% Br 4p"], [12.0, 49.3, 2, "82% Cl 3p"], [12.0, 59.5, 1, "67% Br 4p"], [12.2, 27.0, 2, "84% Cl 3p"], [12.4, 29.0, 1, "77% Br 4p"], [12.4, 62.4, 1, "67% Cl 3p"], [12.8, 71.4, 1, "62% Cl 3p"], [13.3, 225.0, 2, "94% Ni 3d"], [14.6, 245.7, 2, "99% Ni 3d"], [15.0, 147.7, 1, "61% Ni 3d, 21% Cl 3p"], [15.8, 177.3, 1, "72% Ni 3d"], [15.9, 234.4, 2, "95% Ni 3d"], [24.2, 14.9, 2, "88% Br 4s"], [25.0, 17.5, 2, "84% Cl 3s"], [76.6, 125.5, 3, "100% Ni 3p", "DFT's"], [79.5, 126.7, 3, "100% Ni 3p", "DFT's"], [117.6, 66.0, 1, "99% Ni 3s", "DFT's"], [120.3, 66.5, 1, "99% Ni 3s", "DFT's"]], "BEB_cross_section_Å²": {"12 eV": 0.167, "15 eV": 1.61, "20 eV": 3.95, "30 eV": 7.01, "50 eV": 9.56, "70 eV": 10.1, "100 eV": 9.99, "200 eV": 8.26, "500 eV": 5.14, "1000 eV": 3.22}, "its_peak": {"eV": 77, "Å²": 10.2}, "BEB_rate_coefficient_for_Maxwellian_electrons_m³_per_s": {"kT = 2 eV": 2.1e-16, "kT = 3 eV": 2e-15, "kT = 5 eV": 1.4e-14, "kT = 10 eV": 7.1e-14}, "agreement": "Its first level, at 11.19 eV, is 2% above ωB97M-V's vertical ionisation energy without its spin–orbit shift. Its peak is 6% above that on Hartree–Fock's levels, and its rate at kT = 3 eV is 8% above theirs."}, "in_ωB97M-V": {"dipole_moment_D": 0.29, "mean_polarisability_Å³": 9.57}, "atoms_in_ωB97X-D3(BJ)_Å": "Ni 0.000 0.000 0.000; Cl -0.954 1.162 1.420; Br 1.016 -1.234 -1.509", "run_times": ["ωB97X-D3(BJ) relaxations of a neutral species, with its vibrations, and its single points in four functionals and with spin–orbit coupling, and its ions at that structure, its Hartree–Fock orbitals and its dipole in small fields, in PySCF (3 atoms): 861 s on 4 vCPUs (AMD EPYC).", "ωB97X-D3(BJ) single points of a neutral and its cation, with the neutral's Hartree–Fock orbitals and G0W0 levels, in PySCF (3 atoms): 156 s on 4 vCPUs (Intel Xeon)."]}